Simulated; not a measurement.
{"material": "amorphous Ti₀.₇Zr₀.₃O₂ on InSb", "family": "amorphous insulators on silicon, germanium and other cubic channels", "design": {"channel": "InSb", "host": "Ti", "guest": "Zr", "share": 0.3, "nitrogen": 0}, "what": "one periodic stack of amorphous Ti₀.₇Zr₀.₃O₂ and InSb(001), with two interfaces", "formula": "In48Ti42Zr18O132Sb40", "method": "A stack is periodic, with two abrupt interfaces on InSb(001), and has no native oxide, interlayer, hydrogen or fixed charge. Both of the channel's faces end in In. The insulator has just enough extra anions to take the electrons of the faces' cut bonds. The insulator was melted and quenched between the faces by the learned potential PET-MAD, with every mass set to 25 u, under restraints that keep the channel whole, its back bonds free of anions, the anions apart and the film unpolarised. Then r²SCAN relaxed it for up to about eight steps at one k-point, with the channel's inner planes held, and lined up the two sides by the potentials at their atoms. The insulator's edges are medians over 6 cells of the glass alone, which PET-MAD quenched and r²SCAN relaxed. They are from PBE0 with 1/ε∞ of exact exchange, in one snapshot of PET-MAD's zero-point and 300 K vibrations. The channel's edges are HSE06's at r²SCAN's lattice, with the valence edge raised as spin–orbit coupling raises r²SCAN's. The code is our DFT code, but for the channel's lattice and spin–orbit shift and the glass's ε∞, which are VASP's.", "check_against_measurements": {"summary": "This method failed its check, against internal photoemission from one group on 12 channels and photoemission from seven groups on silicon. Between channels, a change in the insulator's conduction edge over the channel's valence edge was 0.68 eV off (root mean square), where 0.5 was allowed and predicting no change gives 0.70. A change of insulator was 0.69 eV off for electrons, against 0.64, and 0.87 for holes, against 0.92. Without silica, both were about twice as far off as predicting no change. Against internal photoemission, the conduction edges of insulators other than silica lay 0.5 eV too low on silicon, on average, and 0.5 eV too high on germanium. Barriers for holes were 0.7 eV too high on average, and Al₂O₃'s and HfO₂'s on silicon 0.9 to 2.3 eV too high. Nine of the alloy channels weren't compared, SiGe among them. The channel's gap, which the barrier for electrons subtracts, is unchecked, as are the density, the permittivity and the bonds.", "properties": {}}, "caveats": ["The potential feels no long-range field, and it sets where the ions near the interface end up, and so the interface's dipole. Melting eight pairs again in r²SCAN moved their mean barriers by up to 0.7 eV, and the standard errors leave that out.", "A stack has a gap if r²SCAN gives it over 0.3 eV at its one k-point. The others are averaged in, and the mean is unsound if they are the majority.", "By our own rule, a cell is partly crystallised if its cations' strongest Bragg peak is over half a perfect crystal's. Glassy ones have 0.15 to 0.4 of it, and some lie between.", "The hybrid's gaps of these glasses can miss those of real films by about 2 eV either way. Silica's is 9.9 eV against a measured 8.9 (Afanas'ev and Stesmans, 2000)."], "caution": "Some of these results are doubtful; see the notes after them.", "this_stack": {"electron_barrier_ev": 1.782, "hole_barrier_ev": 2.806, "r2scan_gap_at_one_k_point_ev": 0.796}, "mean_of_all_stacks": {"electron_barrier_ev": 1.8, "hole_barrier_ev": 2.793, "percent_with_a_gap": 100.0}, "partly_crystallised": false, "strongest_bragg_peak_of_the_cations": 0.163, "mean_atom_of_the_channel_faces": {"bonds_to_insulator_anions": 2.375, "bonds_to_insulator_cations": 0.25, "bonds_along_the_face": 0.0, "share_with_under_four_bonds": 0.062}, "largest_force_left_ev_angstrom": 0.095, "quench_ps": 13.8, "structure_from_learned_potential": {"lattice_angstrom": [[13.113, 0.0, 0.0], [0.0, 13.113, 0.0], [0.0, 0.0, 33.439]], "sites_fractional": [["In", 0.0158, 0.924, 0.5075], ["In", 0.2542, 0.2322, 0.5065], ["In", 0.0094, 0.5108, 0.4865], ["In", 0.2232, 0.7212, 0.4934], ["In", 0.5081, 0.9885, 0.4943], ["In", 0.7396, 0.1969, 0.485], ["In", 0.4648, 0.4402, 0.4925], ["In", 0.7822, 0.7719, 0.4832], ["Sb", 0.1275, 0.3588, 0.446], ["Sb", 0.3705, 0.1153, 0.4473], ["Sb", 0.1248, 0.8614, 0.4393], ["Sb", 0.3757, 0.6103, 0.448], ["Sb", 0.6251, 0.3566, 0.4446], ["Sb", 0.8944, 0.0939, 0.4453], ["Sb", 0.6288, 0.8764, 0.4392], ["Sb", 0.8798, 0.6237, 0.4342], ["In", 0.9939, 0.2427, 0.3956], ["In", 0.2491, 0.0009, 0.393], ["In", 0.9986, 0.7487, 0.3882], ["In", 0.2433, 0.4933, 0.3953], ["In", 0.4938, 0.2431, 0.3938], ["In", 0.7542, 0.0044, 0.3924], ["In", 0.4982, 0.7436, 0.3951], ["In", 0.7429, 0.4939, 0.3931], ["Sb", 0.125, 0.125, 0.3431], ["Sb", 0.375, 0.375, 0.3431], ["Sb", 0.125, 0.625, 0.3431], ["Sb", 0.375, 0.875, 0.3431], ["Sb", 0.625, 0.125, 0.3431], ["Sb", 0.875, 0.375, 0.3431], ["Sb", 0.625, 0.625, 0.3431], ["Sb", 0.875, 0.875, 0.3431], ["In", 0.0, 0.0, 0.2941], ["In", 0.25, 0.25, 0.2941], ["In", 0.0, 0.5, 0.2941], ["In", 0.25, 0.75, 0.2941], ["In", 0.5, 0.0, 0.2941], ["In", 0.75, 0.25, 0.2941], ["In", 0.5, 0.5, 0.2941], ["In", 0.75, 0.75, 0.2941], ["Sb", 0.125, 0.375, 0.2451], ["Sb", 0.375, 0.125, 0.2451], ["Sb", 0.125, 0.875, 0.2451], ["Sb", 0.375, 0.625, 0.2451], ["Sb", 0.625, 0.375, 0.2451], ["Sb", 0.875, 0.125, 0.2451], ["Sb", 0.625, 0.875, 0.2451], ["Sb", 0.875, 0.625, 0.2451], ["In", 0.0, 0.25, 0.1961], ["In", 0.25, 0.0, 0.1961], ["In", 0.0, 0.75, 0.1961], ["In", 0.25, 0.5, 0.1961], ["In", 0.5, 0.25, 0.1961], ["In", 0.75, 0.0, 0.1961], ["In", 0.5, 0.75, 0.1961], ["In", 0.75, 0.5, 0.1961], ["Sb", 0.125, 0.125, 0.1471], ["Sb", 0.375, 0.375, 0.1471], ["Sb", 0.125, 0.625, 0.1471], ["Sb", 0.375, 0.875, 0.1471], ["Sb", 0.625, 0.125, 0.1471], ["Sb", 0.875, 0.375, 0.1471], ["Sb", 0.625, 0.625, 0.1471], ["Sb", 0.875, 0.875, 0.1471], ["In", 0.9979, 0.0003, 0.0925], ["In", 0.2447, 0.2515, 0.1006], ["In", 0.0051, 0.4928, 0.1003], ["In", 0.2425, 0.7555, 0.0968], ["In", 0.5087, 0.991, 0.1018], ["In", 0.7562, 0.2501, 0.0928], ["In", 0.5074, 0.4971, 0.0965], ["In", 0.7535, 0.7457, 0.1001], ["Sb", 0.1161, 0.3624, 0.0498], ["Sb", 0.3774, 0.1204, 0.0615], ["Sb", 0.1397, 0.8875, 0.0421], ["Sb", 0.3711, 0.6207, 0.0508], ["Sb", 0.6414, 0.3921, 0.0429], ["Sb", 0.8752, 0.1273, 0.0357], ["Sb", 0.6344, 0.8753, 0.0535], ["Sb", 0.8825, 0.6203, 0.0536], ["In", 0.0303, 0.2445, 0.9838], ["In", 0.3145, 0.0108, 0.9944], ["In", 0.0118, 0.7415, 0.0073], ["In", 0.2692, 0.4663, 0.0087], ["In", 0.5, 0.2461, 0.0143], ["In", 0.707, 0.0201, 0.9955], ["In", 0.4835, 0.7716, 0.011], ["In", 0.7626, 0.5444, 0.9907], ["O", 0.7192, 0.4615, 0.5348], ["O", 0.0297, 0.3929, 0.636], ["Ti", 0.7415, 0.8691, 0.7815], ["O", 0.2013, 0.3751, 0.8813], ["Ti", 0.7607, 0.3917, 0.7206], ["O", 0.135, 0.588, 0.6847], ["O", 0.4524, 0.7525, 0.6235], ["O", 0.4219, 0.0851, 0.8216], ["O", 0.3898, 0.1472, 0.9661], ["O", 0.7129, 0.2927, 0.616], ["O", 0.5224, 0.7581, 0.949], ["O", 0.8794, 0.3288, 0.701], ["O", 0.0479, 0.0366, 0.7725], ["O", 0.6845, 0.8988, 0.954], ["O", 0.1132, 0.2553, 0.6904], ["O", 0.1106, 0.2299, 0.5397], ["O", 0.7747, 0.9984, 0.7672], ["Ti", 0.732, 0.9752, 0.901], ["O", 0.7657, 0.5081, 0.6955], ["Zr", 0.3337, 0.6647, 0.6057], ["O", 0.1403, 0.5891, 0.5121], ["Ti", 0.4115, 0.1805, 0.7292], ["Zr", 0.2488, 0.2503, 0.6582], ["O", 0.5153, 0.8269, 0.8752], ["O", 0.1595, 0.9691, 0.6072], ["Ti", 0.4656, 0.8688, 0.5877], ["O", 0.5628, 0.9322, 0.6206], ["Zr", 0.5919, 0.2328, 0.6527], ["Ti", 0.2555, 0.526, 0.6906], ["Ti", 0.4983, 0.0063, 0.7872], ["O", 0.911, 0.587, 0.5243], ["O", 0.3569, 0.8804, 0.6849], ["O", 0.6798, 0.2611, 0.8207], ["Zr", 0.4319, 0.7513, 0.688], ["Ti", 0.9027, 0.3141, 0.8967], ["O", 0.477, 0.2768, 0.7635], ["O", 0.3885, 0.3644, 0.9129], ["Zr", 0.3549, 0.5837, 0.7879], ["Ti", 0.2768, 0.1147, 0.8415], ["O", 0.5569, 0.8021, 0.7182], ["O", 0.2723, 0.4025, 0.6631], ["O", 0.5113, 0.1444, 0.6124], ["Ti", 0.7777, 0.7262, 0.8572], ["Ti", 0.328, 0.262, 0.9486], ["O", 0.6389, 0.3339, 0.7004], ["O", 0.516, 0.8781, 0.5396], ["Ti", 0.9375, 0.6246, 0.908], ["Ti", 0.93, 0.1019, 0.903], ["O", 0.7678, 0.8983, 0.5991], ["O", 0.6609, 0.4243, 0.7655], ["O", 0.9781, 0.6788, 0.9544], ["O", 0.3527, 0.3503, 0.5244], ["Ti", 0.8571, 0.8075, 0.5843], ["O", 0.5361, 0.2703, 0.9526], ["O", 0.4477, 0.048, 0.7398], ["O", 0.14, 0.1023, 0.8672], ["O", 0.7736, 0.1816, 0.7427], ["Zr", 0.3739, 0.4017, 0.5839], ["Ti", 0.4382, 0.8655, 0.9245], ["Ti", 0.7454, 0.1106, 0.8023], ["O", 0.5977, 0.107, 0.794], ["O", 0.3956, 0.881, 0.9807], ["O", 0.7042, 0.0936, 0.5902], ["O", 0.2032, 0.3901, 0.5819], ["Ti", 0.7303, 0.5199, 0.8899], ["O", 0.6662, 0.7195, 0.8196], ["O", 0.0372, 0.2476, 0.7766], ["O", 0.5376, 0.1995, 0.8851], ["O", 0.4542, 0.0836, 0.5471], ["O", 0.6568, 0.6216, 0.7528], ["O", 0.5009, 0.459, 0.5526], ["Ti", 0.6606, 0.7638, 0.9377], ["Ti", 0.2287, 0.8596, 0.5781], ["O", 0.8391, 0.3707, 0.774], ["Ti", 0.6831, 0.9898, 0.6292], ["O", 0.8654, 0.1411, 0.6476], ["Ti", 0.1172, 0.4389, 0.9161], ["O", 0.6112, 0.9052, 0.7999], ["O", 0.0248, 0.8347, 0.7893], ["O", 0.2975, 0.1678, 0.8978], ["O", 0.1893, 0.2343, 0.9579], ["O", 0.4311, 0.8765, 0.7974], ["O", 0.4558, 0.227, 0.684], ["O", 0.258, 0.1064, 0.5553], ["O", 0.4859, 0.5005, 0.7752], ["Ti", 0.5325, 0.3404, 0.9048], ["Zr", 0.6346, 0.3974, 0.5753], ["O", 0.9424, 0.5991, 0.65], ["Zr", 0.9823, 0.8629, 0.843], ["O", 0.9423, 0.2584, 0.5969], ["Ti", 0.5352, 0.3928, 0.7396], ["Zr", 0.0631, 0.8976, 0.736], ["Ti", 0.9821, 0.5042, 0.6114], ["O", 0.8132, 0.3901, 0.8651], ["O", 0.2796, 0.5166, 0.7436], ["O", 0.5545, 0.6312, 0.6795], ["O", 0.2139, 0.8906, 0.7577], ["O", 0.3508, 0.9488, 0.5977], ["O", 0.8552, 0.9961, 0.9229], ["O", 0.8916, 0.8364, 0.5297], ["O", 0.2772, 0.2008, 0.7206], ["Ti", 0.9028, 0.244, 0.7559], ["O", 0.4943, 0.3683, 0.8504], ["O", 0.9447, 0.8031, 0.6292], ["O", 0.3405, 0.2538, 0.6038], ["O", 0.7438, 0.0423, 0.8503], ["O", 0.4693, 0.9998, 0.9201], ["O", 0.7087, 0.69, 0.9778], ["O", 0.0045, 0.355, 0.9349], ["O", 0.2059, 0.7627, 0.617], ["Ti", 0.6513, 0.7077, 0.7101], ["O", 0.3634, 0.712, 0.7441], ["O", 0.1485, 0.0289, 0.7029], ["O", 0.6339, 0.4357, 0.9131], ["O", 0.5175, 0.3669, 0.6234], ["Zr", 0.0718, 0.7106, 0.659], ["O", 0.8442, 0.2115, 0.9219], ["O", 0.4845, 0.6635, 0.8133], ["O", 0.101, 0.5939, 0.6008], ["Ti", 0.5339, 0.1184, 0.937], ["O", 0.1136, 0.8377, 0.8718], ["O", 0.7486, 0.7177, 0.6679], ["Ti", 0.7405, 0.3804, 0.8144], ["O", 0.2762, 0.7405, 0.8178], ["O", 0.6654, 0.0787, 0.9262], ["O", 0.8377, 0.5973, 0.8607], ["O", 0.7109, 0.6703, 0.5192], ["O", 0.1987, 0.1438, 0.7976], ["O", 0.8776, 0.1665, 0.8042], ["O", 0.2738, 0.9681, 0.8441], ["O", 0.8311, 0.528, 0.9326], ["O", 0.1391, 0.8396, 0.6827], ["Ti", 0.3147, 0.8184, 0.7744], ["O", 0.3019, 0.0984, 0.646], ["O", 0.0328, 0.0375, 0.5488], ["O", 0.9182, 0.7538, 0.8816], ["O", 0.5715, 0.1021, 0.9925], ["Zr", 0.7844, 0.5812, 0.6417], ["Zr", 0.2371, 0.954, 0.6635], ["Ti", 0.5841, 0.1369, 0.558], ["Ti", 0.5987, 0.5798, 0.7969], ["Zr", 0.5093, 0.2224, 0.8261], ["O", 0.9268, 0.9528, 0.7093], ["Zr", 0.0388, 0.1294, 0.8203], ["O", 0.1883, 0.4853, 0.9563], ["O", 0.2982, 0.5525, 0.5651], ["O", 0.6496, 0.5153, 0.6208], ["O", 0.6821, 0.6512, 0.8979], ["Ti", 0.8083, 0.2047, 0.5927], ["O", 0.6709, 0.1091, 0.6695], ["O", 0.8002, 0.6814, 0.5903], ["O", 0.7939, 0.2308, 0.5421], ["O", 0.3193, 0.8202, 0.9049], ["O", 0.3454, 0.256, 0.8308], ["O", 0.7635, 0.7963, 0.7368], ["O", 0.3574, 0.3386, 0.9939], ["O", 0.4719, 0.4497, 0.6983], ["O", 0.9604, 0.1562, 0.7152], ["Ti", 0.7886, 0.5808, 0.5451], ["O", 0.3197, 0.4956, 0.8331], ["Ti", 0.177, 0.1169, 0.9211], ["O", 0.9845, 0.7581, 0.708], ["Ti", 0.131, 0.0942, 0.5772], ["Ti", 0.1599, 0.5216, 0.5609], ["O", 0.8474, 0.4883, 0.5983], ["O", 0.1493, 0.8351, 0.5352], ["O", 0.9637, 0.0167, 0.8561], ["O", 0.1223, 0.2021, 0.618], ["O", 0.7559, 0.9429, 0.6742], ["Ti", 0.5268, 0.5036, 0.6511], ["O", 0.6326, 0.0894, 0.5087], ["O", 0.7254, 0.8327, 0.8891], ["O", 0.0317, 0.4411, 0.5568], ["O", 0.6718, 0.5021, 0.8345], ["Zr", 0.9749, 0.2533, 0.6611], ["Zr", 0.8185, 0.0741, 0.7007], ["O", 0.8308, 0.8302, 0.8206], ["Ti", 0.3755, 0.1134, 0.5954], ["O", 0.2125, 0.0089, 0.948], ["O", 0.0297, 0.1209, 0.9392], ["Zr", 0.1268, 0.152, 0.7381], ["Ti", 0.0746, 0.3142, 0.579], ["O", 0.5807, 0.268, 0.5482], ["O", 0.3379, 0.7747, 0.5605], ["O", 0.0413, 0.5421, 0.8935], ["Zr", 0.8609, 0.8253, 0.6844], ["O", 0.4222, 0.5338, 0.6196], ["Ti", 0.2446, 0.8414, 0.8599], ["Ti", 0.3331, 0.3752, 0.8589], ["O", 0.3245, 0.6402, 0.6687], ["O", 0.9744, 0.2247, 0.868], ["Ti", 0.5376, 0.7949, 0.8259]]}, "structure_after_r2scan": {"lattice_angstrom": [[13.113, 0.0, 0.0], [0.0, 13.113, 0.0], [0.0, 0.0, 33.439]], "sites_fractional": [["In", 0.999, 0.9572, 0.5057], ["In", 0.25, 0.2508, 0.504], ["In", 0.0047, 0.5313, 0.4835], ["In", 0.2396, 0.7262, 0.4926], ["In", 0.5028, 0.0026, 0.4934], ["In", 0.7356, 0.2059, 0.4848], ["In", 0.4663, 0.4499, 0.4886], ["In", 0.7806, 0.7828, 0.4819], ["Sb", 0.1225, 0.3708, 0.4464], ["Sb", 0.3654, 0.1248, 0.4471], ["Sb", 0.1274, 0.8693, 0.4441], ["Sb", 0.3786, 0.6145, 0.4441], ["Sb", 0.6248, 0.3607, 0.4428], ["Sb", 0.8909, 0.1015, 0.4452], ["Sb", 0.625, 0.8849, 0.4398], ["Sb", 0.8761, 0.6373, 0.4308], ["In", 0.9981, 0.2468, 0.3954], ["In", 0.2494, 0.0005, 0.394], ["In", 0.0096, 0.7585, 0.3886], ["In", 0.2447, 0.4956, 0.3945], ["In", 0.494, 0.2434, 0.3934], ["In", 0.7545, 0.0046, 0.3918], ["In", 0.5024, 0.748, 0.3943], ["In", 0.744, 0.4957, 0.3926], ["Sb", 0.125, 0.125, 0.3431], ["Sb", 0.375, 0.375, 0.3431], ["Sb", 0.125, 0.625, 0.3431], ["Sb", 0.375, 0.875, 0.3431], ["Sb", 0.625, 0.125, 0.3431], ["Sb", 0.875, 0.375, 0.3431], ["Sb", 0.625, 0.625, 0.3431], ["Sb", 0.875, 0.875, 0.3431], ["In", 0.0, 0.0, 0.2941], ["In", 0.25, 0.25, 0.2941], ["In", 0.0, 0.5, 0.2941], ["In", 0.25, 0.75, 0.2941], ["In", 0.5, 0.0, 0.2941], ["In", 0.75, 0.25, 0.2941], ["In", 0.5, 0.5, 0.2941], ["In", 0.75, 0.75, 0.2941], ["Sb", 0.125, 0.375, 0.2451], ["Sb", 0.375, 0.125, 0.2451], ["Sb", 0.125, 0.875, 0.2451], ["Sb", 0.375, 0.625, 0.2451], ["Sb", 0.625, 0.375, 0.2451], ["Sb", 0.875, 0.125, 0.2451], ["Sb", 0.625, 0.875, 0.2451], ["Sb", 0.875, 0.625, 0.2451], ["In", 0.0, 0.25, 0.1961], ["In", 0.25, 0.0, 0.1961], ["In", 0.0, 0.75, 0.1961], ["In", 0.25, 0.5, 0.1961], ["In", 0.5, 0.25, 0.1961], ["In", 0.75, 0.0, 0.1961], ["In", 0.5, 0.75, 0.1961], ["In", 0.75, 0.5, 0.1961], ["Sb", 0.125, 0.125, 0.1471], ["Sb", 0.375, 0.375, 0.1471], ["Sb", 0.125, 0.625, 0.1471], ["Sb", 0.375, 0.875, 0.1471], ["Sb", 0.625, 0.125, 0.1471], ["Sb", 0.875, 0.375, 0.1471], ["Sb", 0.625, 0.625, 0.1471], ["Sb", 0.875, 0.875, 0.1471], ["In", 0.996, 0.004, 0.0922], ["In", 0.243, 0.2531, 0.1002], ["In", 0.0004, 0.4971, 0.0997], ["In", 0.2417, 0.7572, 0.0961], ["In", 0.5036, 0.9962, 0.1016], ["In", 0.7563, 0.2535, 0.092], ["In", 0.5056, 0.5005, 0.0959], ["In", 0.7495, 0.7502, 0.0995], ["Sb", 0.1164, 0.3688, 0.049], ["Sb", 0.3789, 0.1292, 0.0588], ["Sb", 0.1437, 0.8971, 0.0411], ["Sb", 0.3737, 0.6284, 0.0479], ["Sb", 0.6466, 0.4033, 0.0419], ["Sb", 0.8782, 0.1346, 0.0346], ["Sb", 0.63, 0.8811, 0.0521], ["Sb", 0.8851, 0.6315, 0.052], ["In", 0.037, 0.2574, 0.9814], ["In", 0.3131, 0.0211, 0.9917], ["In", 0.0126, 0.7554, 0.0052], ["In", 0.2674, 0.4747, 0.0073], ["In", 0.5045, 0.2594, 0.0133], ["In", 0.7066, 0.0297, 0.9968], ["In", 0.4814, 0.7823, 0.0068], ["In", 0.7666, 0.5592, 0.9887], ["O", 0.7256, 0.4746, 0.5329], ["O", 0.028, 0.4174, 0.6341], ["Ti", 0.7479, 0.8963, 0.7774], ["O", 0.2001, 0.3915, 0.8782], ["Ti", 0.7587, 0.4155, 0.7188], ["O", 0.1284, 0.6111, 0.6841], ["O", 0.4341, 0.7764, 0.6158], ["O", 0.421, 0.1064, 0.8156], ["O", 0.39, 0.1547, 0.9634], ["O", 0.7084, 0.3116, 0.6131], ["O", 0.5257, 0.7741, 0.9451], ["O", 0.8778, 0.3545, 0.6987], ["O", 0.0436, 0.0606, 0.7692], ["O", 0.6888, 0.9172, 0.9518], ["O", 0.1131, 0.2785, 0.6881], ["O", 0.1052, 0.2523, 0.5371], ["O", 0.7824, 0.0263, 0.7652], ["Ti", 0.7335, 0.9921, 0.9001], ["O", 0.7615, 0.5314, 0.6926], ["Zr", 0.3178, 0.6826, 0.6009], ["O", 0.14, 0.6028, 0.5075], ["Ti", 0.4105, 0.2043, 0.7273], ["Zr", 0.2505, 0.2738, 0.6572], ["O", 0.5188, 0.8468, 0.8709], ["O", 0.1498, 0.9973, 0.6063], ["Ti", 0.4619, 0.8984, 0.587], ["O", 0.5629, 0.9553, 0.6189], ["Zr", 0.585, 0.2622, 0.6509], ["Ti", 0.2488, 0.55, 0.689], ["Ti", 0.5006, 0.0271, 0.7825], ["O", 0.9114, 0.6105, 0.5234], ["O", 0.3546, 0.9018, 0.6799], ["O", 0.6782, 0.2828, 0.8178], ["Zr", 0.4267, 0.7718, 0.6829], ["Ti", 0.9033, 0.3314, 0.8955], ["O", 0.4778, 0.3002, 0.7608], ["O", 0.3868, 0.3814, 0.9102], ["Zr", 0.3511, 0.6092, 0.7865], ["Ti", 0.2776, 0.1337, 0.8383], ["O", 0.5523, 0.8302, 0.7109], ["O", 0.2693, 0.4261, 0.6617], ["O", 0.5095, 0.1692, 0.6109], ["Ti", 0.779, 0.7435, 0.8548], ["Ti", 0.3356, 0.2742, 0.947], ["O", 0.6383, 0.3563, 0.6989], ["O", 0.498, 0.887, 0.5371], ["Ti", 0.9376, 0.6395, 0.9052], ["Ti", 0.9325, 0.1189, 0.9008], ["O", 0.7822, 0.9174, 0.6119], ["O", 0.6591, 0.4529, 0.7633], ["O", 0.9733, 0.6955, 0.9517], ["O", 0.3544, 0.3645, 0.5218], ["Ti", 0.8575, 0.8297, 0.5828], ["O", 0.5258, 0.2836, 0.9499], ["O", 0.4531, 0.0724, 0.735], ["O", 0.1421, 0.1209, 0.8641], ["O", 0.772, 0.2117, 0.7418], ["Zr", 0.3738, 0.424, 0.58], ["Ti", 0.4404, 0.8812, 0.9203], ["Ti", 0.7468, 0.1349, 0.8022], ["O", 0.5999, 0.1262, 0.7918], ["O", 0.3964, 0.8932, 0.9762], ["O", 0.7049, 0.1079, 0.5895], ["O", 0.2023, 0.4078, 0.5779], ["Ti", 0.7294, 0.5367, 0.8885], ["O", 0.6651, 0.732, 0.8184], ["O", 0.0374, 0.2713, 0.7749], ["O", 0.5374, 0.2174, 0.8818], ["O", 0.4559, 0.0911, 0.549], ["O", 0.6452, 0.6491, 0.7482], ["O", 0.5022, 0.4761, 0.5481], ["Ti", 0.6646, 0.78, 0.9359], ["Ti", 0.2092, 0.8804, 0.5752], ["O", 0.8379, 0.3977, 0.7721], ["Ti", 0.6796, 0.0168, 0.6322], ["O", 0.8625, 0.1646, 0.6466], ["Ti", 0.1182, 0.4544, 0.914], ["O", 0.6159, 0.9227, 0.7944], ["O", 0.0193, 0.8576, 0.7849], ["O", 0.3026, 0.1801, 0.8938], ["O", 0.1949, 0.2477, 0.9545], ["O", 0.4346, 0.8978, 0.7924], ["O", 0.4463, 0.2543, 0.6811], ["O", 0.2549, 0.1313, 0.5537], ["O", 0.4823, 0.5231, 0.7732], ["Ti", 0.5298, 0.3575, 0.9018], ["Zr", 0.6335, 0.4146, 0.5716], ["O", 0.9418, 0.6241, 0.6466], ["Zr", 0.9815, 0.8822, 0.8396], ["O", 0.9381, 0.2829, 0.5958], ["Ti", 0.5335, 0.4199, 0.7377], ["Zr", 0.0567, 0.9238, 0.7325], ["Ti", 0.984, 0.5284, 0.6089], ["O", 0.8129, 0.4065, 0.863], ["O", 0.2776, 0.5431, 0.7416], ["O", 0.5533, 0.6607, 0.6724], ["O", 0.2107, 0.9119, 0.7547], ["O", 0.3374, 0.9621, 0.5942], ["O", 0.8581, 0.013, 0.9206], ["O", 0.8756, 0.8631, 0.5282], ["O", 0.2759, 0.222, 0.7187], ["Ti", 0.9028, 0.2712, 0.755], ["O", 0.4942, 0.3872, 0.8479], ["O", 0.9542, 0.8216, 0.623], ["O", 0.3394, 0.277, 0.602], ["O", 0.7468, 0.0618, 0.8482], ["O", 0.4733, 0.0143, 0.9165], ["O", 0.711, 0.7047, 0.9757], ["O", 0.0073, 0.3697, 0.9334], ["O", 0.1975, 0.7892, 0.6171], ["Ti", 0.6497, 0.7383, 0.7064], ["O", 0.3628, 0.7358, 0.739], ["O", 0.1464, 0.0532, 0.6996], ["O", 0.6321, 0.451, 0.9109], ["O", 0.5157, 0.3913, 0.6198], ["Zr", 0.0669, 0.7361, 0.6582], ["O", 0.846, 0.2275, 0.92], ["O", 0.4838, 0.6861, 0.8088], ["O", 0.1098, 0.6118, 0.5978], ["Ti", 0.5347, 0.1345, 0.9345], ["O", 0.1153, 0.8543, 0.8659], ["O", 0.7483, 0.7425, 0.6645], ["Ti", 0.7404, 0.4027, 0.8131], ["O", 0.2795, 0.7596, 0.8126], ["O", 0.6662, 0.0972, 0.9224], ["O", 0.8368, 0.6128, 0.859], ["O", 0.7071, 0.6797, 0.5165], ["O", 0.1971, 0.1635, 0.7945], ["O", 0.8785, 0.1921, 0.8028], ["O", 0.2759, 0.9859, 0.8393], ["O", 0.8315, 0.5402, 0.9304], ["O", 0.1366, 0.8627, 0.6826], ["Ti", 0.3153, 0.8423, 0.7695], ["O", 0.3019, 0.1195, 0.6431], ["O", 0.0186, 0.0708, 0.5486], ["O", 0.9209, 0.7685, 0.8773], ["O", 0.5766, 0.1186, 0.9893], ["Zr", 0.7836, 0.6049, 0.6396], ["Zr", 0.2322, 0.9746, 0.66], ["Ti", 0.5841, 0.153, 0.5583], ["Ti", 0.5986, 0.6003, 0.7937], ["Zr", 0.5094, 0.2422, 0.8231], ["O", 0.9251, 0.9828, 0.7021], ["Zr", 0.0395, 0.1514, 0.818], ["O", 0.1908, 0.4984, 0.954], ["O", 0.2979, 0.5675, 0.5598], ["O", 0.6502, 0.538, 0.6162], ["O", 0.6836, 0.6681, 0.8964], ["Ti", 0.8076, 0.2235, 0.5921], ["O", 0.6671, 0.1388, 0.6674], ["O", 0.7975, 0.7066, 0.5874], ["O", 0.792, 0.2428, 0.5409], ["O", 0.3217, 0.8357, 0.8997], ["O", 0.3448, 0.2757, 0.8277], ["O", 0.761, 0.8226, 0.7326], ["O", 0.3583, 0.3482, 0.9928], ["O", 0.4786, 0.4773, 0.6946], ["O", 0.9581, 0.1833, 0.7141], ["Ti", 0.7891, 0.5975, 0.5439], ["O", 0.3206, 0.5154, 0.8306], ["Ti", 0.1819, 0.1317, 0.918], ["O", 0.9711, 0.7891, 0.7022], ["Ti", 0.124, 0.117, 0.5757], ["Ti", 0.1582, 0.5367, 0.5566], ["O", 0.8485, 0.5134, 0.5962], ["O", 0.1135, 0.8771, 0.5396], ["O", 0.9656, 0.0364, 0.8531], ["O", 0.12, 0.226, 0.6159], ["O", 0.7389, 0.9724, 0.6806], ["Ti", 0.5262, 0.5327, 0.6462], ["O", 0.6286, 0.1002, 0.5088], ["O", 0.7285, 0.8491, 0.8872], ["O", 0.0287, 0.4619, 0.5546], ["O", 0.6709, 0.5215, 0.8327], ["Zr", 0.9738, 0.2777, 0.6593], ["Zr", 0.8144, 0.1032, 0.701], ["O", 0.8293, 0.8472, 0.8178], ["Ti", 0.3697, 0.1378, 0.5935], ["O", 0.2149, 0.0212, 0.9436], ["O", 0.0334, 0.1364, 0.9366], ["Zr", 0.1251, 0.175, 0.7357], ["Ti", 0.0729, 0.3349, 0.5768], ["O", 0.58, 0.2831, 0.5449], ["O", 0.2951, 0.7775, 0.5499], ["O", 0.0416, 0.5573, 0.8913], ["Zr", 0.8539, 0.8623, 0.6747], ["O", 0.4209, 0.5599, 0.6141], ["Ti", 0.2469, 0.8596, 0.8552], ["Ti", 0.3321, 0.3942, 0.8562], ["O", 0.3182, 0.659, 0.6643], ["O", 0.9763, 0.2441, 0.8665], ["Ti", 0.5413, 0.8143, 0.8216]]}, "definitions": "The barrier for holes is the channel's valence edge less the insulator's, and that for electrons is the insulator's conduction edge less the channel's. By our own rule, the glass's valence edge passes over one filled level for every 20 anions, which in oxides usually puts it 0.2 to 0.7 eV under the highest, and with nitrogen can put it further. Its conduction edge passes over up to as many empty levels that are spread over fewer than ten atoms.", "notes_on_the_results": {"caveats": ["The channel has next to no gap in this calculation, and any that the real one has would lower the barrier for electrons."]}, "run_times": ["r²SCAN and HSE06 on the channel's crystal in our DFT code (8 atoms): 59 s on 16 vCPUs (AMD EPYC).", "melt, quench and vibrations of the glass with PET-MAD, 6 runs (102 atoms): 931 to 2,815 s each on 4 vCPUs (AMD EPYC, Intel Xeon).", "r²SCAN relaxation of the glass in our DFT code, 6 runs (102 atoms): 165 to 732 s each on 16 vCPUs (AMD EPYC, Intel Xeon).", "levels of the glass in our DFT code, once with HSE06 and twice with dielectric-dependent PBE0, 6 runs (102 atoms): 257 to 531 s each on 16 vCPUs (AMD EPYC, Intel Xeon).", "melt and quench of the insulator on the channel with PET-MAD, 10 runs (280 atoms): 704 to 1,795 s each on 16 vCPUs (AMD EPYC, Intel Xeon).", "r²SCAN relaxation of the stack in our DFT code, 10 runs (280 atoms): 520 to 1,138 s each on 16 vCPUs (AMD EPYC, Intel Xeon)."]}